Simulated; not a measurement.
{"formula": "V3Te4", "space_group": "C2/m", "property": "dilute substitutional solute", "of": {"solute": "Cr"}, "method": {"name": "r²SCAN supercell, relaxed in a fixed cell and corrected for its strain", "program": "dft", "known_error": "In pure non-magnetic metals, plain r²SCAN missed 22 measured heats of solution by 0.13 eV on average and up to 0.5, 32 changes of volume by 0.6 Å³ and up to 3.8, with transition metals' the worst, and 18 bindings with a vacancy by 0.07 eV and up to 0.2, and all three heats at saturation were 0.3 to 0.7 eV too high; no compound was checked; no magnet was checked in this functional."}, "notes": ["One atom of Cr took the place of one of V or Te in a ferromagnetic supercell of 56 atoms that repeats every 10.6 Å, and the atoms were relaxed in the fixed cell. Each of four unlike sites was calculated.", "An element's sites are numbered in the order in which the structure lists them.", "The values leave out spin–orbit coupling.", "The remaining notes are on the crystal's structure and ground state.", "r²SCAN can give a metal moments that are too large, or that the real one lacks, and can choose the wrong order.", "r²SCAN's large moments on V made several metals' volumes over 5% too large in our tests."], "caution": "The crystal's structure or ground state is in some doubt; see the notes after the results.", "structure": {"cell": {"a": 14.035, "b": 3.998, "c": 6.931, "beta": 118.02}, "sites": [["V", "2a", 0, 0, 0], ["V", "4i", 0.2571, 0, 0.2873], ["Te", "4i", 0.1134, 0, 0.4518], ["Te", "4i", 0.3647, 0, 0.0253]], "relaxed_in": "r²SCAN", "starting_structure": "a measured one from the Crystallography Open Database"}, "values": {"replaces": "V", "site": ["V", "4i", 0.2571, 0, 0.2873], "heat_of_solution_from_its_element_eV": -0.68, "chemical_potential_of_the_replaced_atom_for_that_heat_from_its_element_eV": -0.92, "heat_of_solution_at_saturation_eV": -0.01, "change_of_volume_Å3_per_solute_atom": 1.6, "solute_moment_μB": 3.3}, "ground_state": {"method": "r²SCAN", "program": "dft", "energy_above_hull_meV_per_atom": 0, "magnetic_order": "ferromagnetic", "kind_of_order_is_decided_in_this_method": false}, "notes_on_the_results": {"notes": ["Its heat of solution on V2 is −0.68 eV, counted from antiferromagnetic bcc Cr (space group Im-3m), so dissolving it gives off heat. That is for the growth of the host that favours the solute most, with a chemical potential, counted from the element at 0 K, of −0.92 eV for V, in equilibrium with solid VTe₂ (structure by analogy). The heat would be −0.55 eV on V1, 2.75 eV on Te1 and 2.96 eV on Te2, in the growth that favours each. At saturation the heat on V2 is −0.01 eV, with chemical potentials, counted from the elements at 0 K, of −0.66 eV for Cr and −0.92 eV for V, in equilibrium with solid VTe from the Materials Project and solid Cr₃VTe₆ from our own calculations. That heat depends on how stable solid Cr₃VTe₆ really is, for which only a predicted structure was used. With little or no cost even then, it may dissolve far beyond the dilute limit, or form a compound that isn't listed. r²SCAN puts the magnetic metal Cr too low in energy beside many of its compounds, so a heat that is counted from it may be some tenths of an eV too high, above all where the solute loses its moment.", "With the Cr on V2, relaxing moves the nearest atoms: 6 Te by between 0.16 Å inwards and 0.06 Å outwards; 1 V by 0.01 Å outwards. The Cr ends 0.14 Å off the site, and as nearest neighbours has 6 Te at 2.72 to 2.85 Å and 1 V at 3.27 Å. By the cell's stress and the host's bulk modulus, each atom of Cr would swell the crystal by 1.6 Å³, or 7% of a mean atom's volume. The Cr has a moment of 3.33 μB, along the host's. It changes the crystal's net moment by +1.00 μB.", "On V1 the Cr would change the volume by +1.4 Å³, has a moment of 3.48 μB along the host's, and has 6 Te at 2.77 to 2.81 Å and 2 V at 3.24 Å. On Te1 it would change the volume by −7.8 Å³, has a moment of 4.08 μB against the host's, and has 4 V at 2.87 to 2.97 Å and 1 Te at 2.98 Å. On Te2 it would change the volume by −2.4 Å³, ends 0.54 Å off the site, has a moment of 3.96 μB against the host's, and has 5 V at 2.81 to 3.14 Å and 3 Te at 3.09 to 3.33 Å.", "No site between the atoms was calculated. Each cell was relaxed again after the Cr had been pushed 0.3 Å off its place, so that no symmetry could hold it. That gained no more than 0.02 eV. A lower form may still have been missed. Zero-point motion and the entropy of vibrations are left out.", "The remaining notes are on the crystal's structure and ground state.", "Its volume ends 10% larger and its cell's b ends 8% longer than in the measured structure from which it began, which is beyond the usual error.", "Learned potentials relaxed some other structures of this formula and put them higher, and DFT didn't calculate them, so one may still be lower.", "The magnetic order is undecided, since the lowest states are too close to rank with confidence."]}, "run_times": {"this_property": ["Choice of a supercell: 3 s on 16 vCPUs (AMD EPYC).", "r²SCAN single point (7 atoms, 1,080 k-points, spin-polarised): 72 s on 16 vCPUs (AMD EPYC).", "r²SCAN single point, 16 runs (spin-polarised): from 55 s (56 atoms, 18 k-points) to 7.0 min (56 atoms, 135 k-points) on 16 vCPUs, summing to 48 min.", "r²SCAN relaxation in a fixed cell, 14 runs (56 atoms, 18 k-points, spin-polarised): from 65 s (4 steps) to 6.0 min (7 steps) on 16 vCPUs (AMD EPYC), summing to 43 min.", "Together these used 25 vCPU-hours.", "Its runs, timed or not, include those on the perfect crystal, but not any shared ones behind its elements' energies and its competing phases."]}}